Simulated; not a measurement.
{"formula": "Ba2MnZn2As2O2", "space_group": "I4/mmm", "property": "magnetic moments under pressure", "method": {"name": "r²SCAN, from cells of slightly less and more volume with the shape and atoms relaxed, at 0 K", "program": "dft", "known_error": "In our tests of r²SCAN on three strongly magnetic metals, the net moment's fall with pressure was within 12% of the measured one in two of them, but three times too small in YFe₂, and in 29 crystals whose d ln m/d ln V was 1 or more, another meta-GGA found no magnetic order in half, and typically differed by a factor of two in the rest."}, "notes": ["The remaining notes are on the crystal's structure and ground state.", "r²SCAN can give a metal moments that are too large, or that the real one lacks, and can choose the wrong order."], "caution": "The crystal's structure or ground state is in some doubt; see the notes after the results.", "structure": {"cell": {"a": 4.223, "c": 19.507}, "sites": [["Ba", "4e", 0, 0, 0.4089], ["Mn", "2a", 0, 0, 0], ["Zn", "4d", 0, 0.5, 0.25], ["As", "4e", 0, 0, 0.1751], ["O", "4c", 0, 0.5, 0]], "relaxed_in": "r²SCAN", "starting_structure": "a calculated one from the Materials Project"}, "values": {"log_moment_slope_with_log_volume": 0.15, "hydrostatic_bulk_modulus_GPa": 63.2}, "ground_state": {"method": "r²SCAN", "program": "dft", "energy_above_hull_meV_per_atom": 6, "magnetic_order": "antiferromagnetic", "kind_of_order_is_decided_in_this_method": false}, "notes_on_the_results": {"notes": ["With 2% less and more volume (steps of 0.02 in ln V), and the shape and atoms relaxed, in the same magnetic order, the pressure changes by +1.36 and −1.17 GPa, which is a bulk modulus of 63.2 GPa. Each 1% of volume changes a by 0.20% and c by 0.60%.", "The integral of the spin density's size, which is 0.54 μB per atom, changes by −0.21% when squeezed and by +0.39% when stretched, so d ln m/d ln V is 0.15.", "The remaining notes are on the crystal's structure and ground state.", "The magnetic order is undecided, since the lowest states are too close to rank with confidence."]}, "run_times": {"this_property": ["r²SCAN relaxation in a fixed cell, 5 runs (18 atoms, 288 k-points, spin-polarised): from 28 s (3 steps) to 35 s (4 steps) on 16 vCPUs (AMD EPYC), summing to 2.5 min."]}}